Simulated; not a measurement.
{"formula": "C17H14N2O2", "space_group": "P-1", "property": "relaxed structure and formation energy", "method": {"name": "r²SCAN+rVV10", "program": "dft", "known_error": "On molecular and organic crystals with hydrogen in our tests, none with a Hubbard U, it put 14 formation energies 0.1 eV per atom below their measured enthalpies, and made volumes 5% too small, on average. Its competing phases and elements may have used any of our builds. Put on one zero, their energies agreed within 0.13 meV per atom in nine of ten, but about one magnetic run in fifty ended in another state."}, "notes": ["The hull is built from a list of measured and predicted phases of these elements, in the same method. Most of those were relaxed by a learned potential and then loosely by DFT, which in a few left the potential's cell as it was.", "The formation energy leaves out zero-point energy, which matters with so much hydrogen.", "The cohesive energy is relative to free atoms, and not to free molecules.", "An organic compound can lie far above the hull and still keep, since its bonds change only over high barriers.", "The groups are judged by their atoms' distances, and leave out bonds to metals.", "A label such as C1 counts that element's sites, in the structure's order.", "The formation energy is relative to graphite, H₂ molecules, O₂ molecules and N₂ molecules.", "Our list of phases has no other structure of this formula, so none was compared.", "In a crystal of molecules, the gap in r²SCAN+rVV10 was typically 35 to 45% narrower than by G₀W₀ in our tests."], "structure": {"cell": {"a": 7.292, "b": 9.235, "c": 10.462, "alpha": 106.82, "beta": 97.11, "gamma": 102.3}, "sites": [["C", "2i", 0.005, 0.3388, 0.1231], ["C", "2i", 0.0568, 0.7007, 0.5545], ["C", "2i", 0.1246, 0.2933, 0.0267], ["C", "2i", 0.1309, 0.7169, 0.6884], ["C", "2i", 0.1669, 0.667, 0.4561], ["C", "2i", 0.1843, 0.1049, 0.1289], ["C", "2i", 0.2121, 0.1784, 0.0278], ["C", "2i", 0.2619, 0.1493, 0.652], ["C", "2i", 0.2673, 0.9343, 0.2442], ["C", "2i", 0.2929, 0.3046, 0.7323], ["C", "2i", 0.3136, 0.701, 0.7252], ["C", "2i", 0.3492, 0.6491, 0.4912], ["C", "2i", 0.3893, 0.6942, 0.1683], ["C", "2i", 0.4056, 0.0729, 0.6602], ["C", "2i", 0.4218, 0.6662, 0.6256], ["C", "2i", 0.4195, 0.8495, 0.2504], ["C", "2i", 0.467, 0.3822, 0.8224], ["H", "2i", 0.0869, 0.2883, 0.4714], ["H", "2i", 0.1095, 0.6508, 0.3508], ["H", "2i", 0.1404, 0.3582, 0.9557], ["H", "2i", 0.1232, 0.8577, 0.2258], ["H", "2i", 0.1258, 0.0873, 0.5827], ["H", "2i", 0.1843, 0.3676, 0.7269], ["H", "2i", 0.2533, 0.6334, 0.0983], ["H", "2i", 0.3021, 0.1418, 0.956], ["H", "2i", 0.2882, 0.0319, 0.3381], ["H", "2i", 0.3694, 0.7163, 0.8303], ["H", "2i", 0.3828, 0.9524, 0.5964], ["H", "2i", 0.4349, 0.6236, 0.4142], ["H", "2i", 0.4357, 0.3467, 0.3467], ["H", "2i", 0.49, 0.5032, 0.885], ["O", "2i", 0.0724, 0.5533, 0.8698], ["O", "2i", 0.2802, 0.9966, 0.1321], ["N", "2i", 0.0164, 0.7496, 0.7891], ["N", "2i", 0.0748, 0.1381, 0.2164]], "relaxed_in": "r²SCAN+rVV10", "before_relaxation": {"source": "a measured one from the Crystallography Open Database", "space_group": "P-1", "cell": {"a": 7.39, "b": 9.385, "c": 10.587, "alpha": 106.62, "beta": 97.49, "gamma": 101.1}, "sites": [["C", "2i", 0.0052, 0.3401, 0.1249], ["C", "2i", 0.0581, 0.6997, 0.5573], ["C", "2i", 0.1232, 0.2946, 0.0298], ["C", "2i", 0.1313, 0.7151, 0.6891], ["C", "2i", 0.1681, 0.6684, 0.4607], ["C", "2i", 0.1818, 0.1074, 0.1301], ["C", "2i", 0.2091, 0.1812, 0.0304], ["C", "2i", 0.2667, 0.1511, 0.6577], ["C", "2i", 0.2681, 0.9375, 0.2436], ["C", "2i", 0.2973, 0.3036, 0.7348], ["C", "2i", 0.3116, 0.7001, 0.7255], ["C", "2i", 0.3478, 0.6515, 0.4953], ["C", "2i", 0.39, 0.6999, 0.1708], ["C", "2i", 0.4076, 0.0741, 0.6659], ["C", "2i", 0.4195, 0.6671, 0.6274], ["C", "2i", 0.4198, 0.8523, 0.2489], ["C", "2i", 0.4695, 0.3769, 0.8208], ["H", "2i", 0.0658, 0.2896, 0.4667], ["H", "2i", 0.1195, 0.6586, 0.3702], ["H", "2i", 0.1404, 0.3461, 0.9653], ["H", "2i", 0.1432, 0.8673, 0.2289], ["H", "2i", 0.1488, 0.0994, 0.5992], ["H", "2i", 0.2014, 0.3572, 0.7288], ["H", "2i", 0.2727, 0.6484, 0.1116], ["H", "2i", 0.2855, 0.1509, 0.9669], ["H", "2i", 0.2866, 0.0214, 0.3293], ["H", "2i", 0.3613, 0.7121, 0.8164], ["H", "2i", 0.3858, 0.9698, 0.6126], ["H", "2i", 0.422, 0.6292, 0.4287], ["H", "2i", 0.4571, 0.3447, 0.3488], ["H", "2i", 0.491, 0.4811, 0.8745], ["O", "2i", 0.0716, 0.5526, 0.8683], ["O", "2i", 0.2793, 0.9997, 0.1323], ["N", "2i", 0.017, 0.7472, 0.7895], ["N", "2i", 0.0743, 0.1395, 0.2164]]}}, "values": {"formation_energy_eV_per_atom": -0.07, "energy_above_hull_meV_per_atom": 237, "cohesive_energy_eV_per_atom": 5.19, "band_gap_eV": 2.63, "gap_is_direct": false, "least_direct_gap_eV": 2.65, "density_g_per_cm3": 1.43, "volume_Å3_per_atom": 9.23, "magnetic_order": "none", "covalent_groups_of_non_metals_per_formula_unit": {"C17H14N2O2": 1}, "dimensions_of_bonding": 0, "is_polar": false, "nearest_neighbours_Å": {"C–H": 1.08, "C–O": 1.23, "C–N": 1.3, "C–C": 1.35, "N–N": 1.36}, "neighbours": {"C1 and C6": "1 O at 1.23 to 1.34 Å, 1 N at 1.30 to 1.40 Å and 1 C at 1.42 to 1.44 Å", "C2, C3, C5, C7, C8, C10, C11, C12, C13, C14, C15 and C17": "1 H at 1.08 to 1.09 Å and 2 C at 1.35 to 1.44 Å (C–C–C 118 to 121°)", "C4": "2 C at 1.39 Å and 1 N at 1.43 Å", "C9": "2 H at 1.09 Å (108° apart), 1 O at 1.45 Å and 1 C at 1.49 Å (O–C–C 108°)", "C16": "3 C (1 at 1.39, 1 at 1.40 and 1 at 1.49 Å)", "H1, H2, H3, H4, H5, H6, H7, H8, H9, H10, H11, H12, H13 and H14": "1 C at 1.08 to 1.09 Å", "O1": "1 C at 1.23 Å", "O2": "2 C at 1.34 and 1.45 Å (116° apart)", "N1": "1 N at 1.36 Å and 2 C at 1.40 and 1.43 Å", "N2": "1 C at 1.30 Å and 1 N at 1.36 Å (C–N–N 118°)"}, "lowest_mixture_of_other_formulas": [{"formula": "C", "share_of_atoms": 0.457}, {"formula": "NH3·H2O", "space_group": "Pbca", "share_of_atoms": 0.4, "formation_energy_eV_per_atom": -0.675}, {"formula": "CH4", "space_group": "I-43m", "share_of_atoms": 0.143, "formation_energy_eV_per_atom": -0.258, "structure_is_from": "the Materials Project"}], "energy_above_that_mixture_meV_per_atom": 237}, "measured": ["Measured at 113 K: a = 7.390 Å, b = 9.385 Å, c = 10.587 Å, α = 106.62°, β = 97.49° and γ = 101.10° (Ju et al., Acta Crystallographica E, 2012; COD 2234898). The relaxed volume is 4.6% smaller. In the measured cell, the relaxed fractional coordinates put every atom but H within 0.07 Å of its measured place, and every H within 0.22 Å. A measured place of H is often rough, above all where it was found with X-rays, which hardly see H and put it too near the atom that it is bonded to."], "notes_on_the_results": {"notes": ["DFT reaches this structure both by itself and after a learned potential has taken the relaxation's first steps. No distortion of lower symmetry was looked for, except any that an order of spins or orbitals brings, so the crystal may be unstable against one.", "The strongest bonds, judged by their lengths, form separate C₁₇H₁₄O₂N₂ groups, and the shortest contact between those is H–H at 2.15 Å. Between atoms other than H it is C–O at 3.19 Å.", "No moments survive from a start with parallel spins.", "The band gap is indirect, from the zone-boundary point k = (0.5, 0, −0.5) to the zone-boundary point k = (0.5, −0.5, 0.5). The least direct gap lies at the zone-boundary point k = (0, 0.5, −0.5). Here k is in the reciprocal axes of the conventional cell."]}, "run_times": {"relaxation_and_ground_state": ["The learned potential PET-MAD, first guess at the structure, which DFT may not use (70 atoms): 52 s on 4 vCPUs (AMD EPYC).", "r²SCAN+rVV10 single point, 2 runs (70 atoms, 18 k-points, spin-polarised): 26 to 28 s each on 16 vCPUs (Intel Xeon).", "r²SCAN+rVV10 relaxation, 5 runs (70 atoms): from 15 s (12 k-points, 3 steps) to 72 s (18 k-points, 14 steps) on 16 vCPUs (Intel Xeon), summing to 2.8 min.", "r²SCAN+rVV10 single point with band energies, 2 runs (70 atoms, 24 k-points): 46 s (bands at 80 k-points) and 53 s (bands at 82 k-points) on 16 vCPUs (Intel Xeon).", "Together these used 88 vCPU-minutes."]}}